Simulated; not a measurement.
{"formula": "Cs4CaPb3F12", "space_group": "Im-3m", "property": "band gap", "method": {"name": "HSE06, without phonons or spin–orbit coupling, but for the values that name the coupling", "program": "dft", "known_error": "In our tests on ten halides of Tl or Pb, HSE06 without spin–orbit coupling missed the measured gap by 0.3 eV on average, either way."}, "notes": ["Whether the gap is direct is left open, since the calculated cell is nearly 4 copies of a smaller one, whose bands it folds together.", "The change that spin–orbit coupling makes to the gap is from HSE06 made self-consistent with it.", "In our tests on five halides of Tl or Pb, HSE06's gap with the coupling was 0.4 to 1.0 eV narrower than the measured one."], "values": {"band_gap_eV": 4.57, "gap_type": null, "least_direct_gap_eV": null, "band_gap_with_spin_orbit_eV": 3.6}, "structure": {"cell": {"a": 9.514}, "sites": [["Cs", "8c", 0.25, 0.25, 0.25], ["Ca", "2a", 0, 0, 0], ["Pb", "6b", 0, 0.5, 0.5], ["F", "12d", 0.25, 0, 0.5], ["F", "12e", 0.2391, 0, 0]], "relaxed_in": "r²SCAN", "starting_structure": "a calculated one from the Alexandria database"}, "ground_state": {"method": "r²SCAN", "program": "dft", "energy_above_hull_meV_per_atom": 16, "band_gap_eV": 3.89, "band_gap_with_spin_orbit_eV": 2.92, "magnetic_order": "none"}, "run_times": {"this_property": ["HSE06 single point with band energies (20 atoms, 3×3×3 k-mesh, bands at 2 k-points): 30 s on 16 vCPUs (Intel Xeon).", "HSE06 single point (20 atoms, 2×2×2 k-mesh): 11 s on 16 vCPUs (Intel Xeon).", "HSE06+SOC single point (20 atoms, 2×2×2 k-mesh): 38 s on 16 vCPUs (Intel Xeon).", "Together these used 21 vCPU-minutes."]}}